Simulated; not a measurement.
{"property": "XPS core-level shifts at a defect", "host": "rutile SnO₂", "formula": "SnO2", "space_group": "P4_2/mnm", "defect": "N on a site of O next to Sb on a site of Sn", "symbol": "N_O–Sb_Sn(0)", "charge": 0, "series": ["Core-level shifts of Sb in rutile SnO₂", "Core-level shifts of N in rutile SnO₂", "Core-level shifts of the host's atoms around a guest on a site of O next to Sb on a site of Sn in rutile SnO₂"], "method": "Every value is calculated by DFT, and not measured, in the plane-wave PAW program VASP 6.6.1. The cell has 120 sites, on a lattice from r²SCAN in our DFT code, with one mean-value k-point, a cutoff of 410 eV and the PAW files N, O, Sb_d_GW and Sn_d. The start is the lowest state of this charge in an earlier search of many sites, shapes and spins, in r²SCAN and HSE06. Its relaxation is in the meta-GGA r²SCAN, as a closed shell. That state's bonds, charges and core levels are used to choose at most three atoms, within 5.5 Å of the defect. On that structure, r²SCAN, the screened hybrid HSE06 and the GGA PBEsol give each one's binding energy as the difference of two total energies (ΔSCF), without and with a whole core hole. Its electron leaves the cell, the valence electrons relax, and the atoms and the other core electrons are held. The hole has no spin, and there is no spin–orbit coupling. Such an energy holds a constant of the PAW file, so only its shift is given, from a reference in the same supercell. Our own code aligns each cell with the perfect one by its far atoms' core levels, and takes out the potential of a charged defect's images, as Kumagai and Oba's point charges (Phys. Rev. B 89, 195205) in the crystal's calculated static permittivity. Bader charges are from critic2, with the smooth valence density summed in the whole density's basins, so they can differ from all-electron ones. The warm-ups start from neutral atoms' density, which in a charged cell draws a harmless warning from VASP's mixer (BRMIX).", "definitions": "A positive shift is to a higher binding energy. It's that between two peaks of one sample, with one Fermi level, in the limit of few defects. A defect that moves the Fermi level also moves all the peaks together, which isn't counted. A charged defect's own potential is counted, with no screening by free carriers or by a nearby defect of the other sign. The initial-state part is from the Kohn–Sham core level in the ground state, and the screening part is the rest, which is negative where the electrons screen the hole better than at the reference. The final state is the one that an SCF with a closed shell reached, and there are no satellites, widths or intensities. Few atoms lie beside a dilute defect, so a shift doesn't show that its peak could be seen. A small v is a vacancy.", "lab_check": "This method missed its lab check, whose mark was a mean miss of 25%. On 36 shifts of a host's atom with one or two known bonds changed, r²SCAN's mean miss was 0.63 eV, or 56% of the measured shifts' mean size (59% in HSE06 and 52% in PBEsol). Of the 34 that were measured at 0.3 eV or more, it gave 33 the right sign and 1 almost no shift, but it gave the smaller shift of Si–H in silicon the wrong sign. All are lines of O, C, Si, Ge or As, so no metal's line was checked, and none was measured at a lone defect in a bulk crystal. They are of the same bond at a surface, at an interface or in a film, where its strain, screening and charge differ. Our shift was too large in 13 of the 14 where our defect was charged (mostly O–H), and too small in 15 of the 22 where it was neutral. On 6 shifts between two forms of a guest, mostly in heavily doped or implanted samples, r²SCAN's mean miss was 2.55 eV (89%), with every sign right. Most of that miss is from two shifts in SiO₂ between forms of opposite charge, which it made about 2.5 times too large.", "known_error": "In our tests in r²SCAN, a cell about twice as large moved 35 shifts at 16 charged defects by a mean 0.02 eV (1.5% of their mean size) and at most 0.08, and 12 shifts at 6 neutral ones by a mean 0.04 eV (6%) and at most 0.15, at a deep defect in silicon. A cutoff of 600 eV with harder PAW files for the light elements moved 20 shifts by a mean 0.01 eV (0.7%). Like atoms' core levels in the perfect cells differ by up to 0.04 eV, and mostly by under 0.01, so a shift of under 0.1 eV means little. Searching 61 defects again, with three times the random moves, found a lower state at 7 of their 183 stable charges (4%).", "lines": [{"line": "Sb 3d", "atom": "Sb1", "which": "the defect's own Sb", "neighbours_in_r²SCAN": "1 N at 1.96 Å and 5 O at 2.03 Å", "Bader_charge_in_r²SCAN_e": 2.95, "against": "the line of Sb_Sn(+1) in the same crystal", "shift_eV": {"r²SCAN": -0.86, "HSE06": -0.87, "PBEsol": -0.79}, "agreement_between_methods": "The three methods agree on the sign. They span 0.08 eV, or 10% of their mean size.", "parts_in_r²SCAN_eV": {"initial_state": -0.8, "screening": -0.06}, "alignment_and_images_included_in_r²SCAN_eV": -0.3, "reference_sites_in_r²SCAN": [{"neighbours": "6 O at 2.00 Å", "Bader_charge_e": 3.05}]}, {"line": "N 1s", "atom": "N2", "which": "the defect's own N", "neighbours_in_r²SCAN": "1 Sb at 1.96 Å and 2 Sn at 2.03 to 2.04 Å", "Bader_charge_in_r²SCAN_e": -1.55, "against": "the line of N_O(-1) in the same crystal", "shift_eV": {"r²SCAN": 0.91, "HSE06": 0.92, "PBEsol": 0.84}, "agreement_between_methods": "The three methods agree on the sign. They span 0.08 eV, or 9% of their mean size.", "parts_in_r²SCAN_eV": {"initial_state": 0.89, "screening": 0.02}, "alignment_and_images_included_in_r²SCAN_eV": 0.28, "reference_sites_in_r²SCAN": [{"neighbours": "3 Sn at 2.00 to 2.01 Å", "Bader_charge_e": -1.56}]}, {"line": "O 1s", "atom": "O7", "which": "the O whose bonds the defect changes most, or one of several such, which is on or near a site of its own, 2.0 Å from the nearest part of the defect", "neighbours_in_r²SCAN": "1 Sb at 2.03 Å and 2 Sn at 2.10 to 2.11 Å", "Bader_charge_in_r²SCAN_e": -1.27, "against": "the line of O in the perfect crystal", "shift_eV": {"r²SCAN": 0.31, "HSE06": 0.32, "PBEsol": 0.29}, "agreement_between_methods": "The three methods agree on the sign. They span 0.03 eV, or 10% of their mean size.", "parts_in_r²SCAN_eV": {"initial_state": 0.41, "screening": -0.1}, "alignment_and_images_included_in_r²SCAN_eV": -0.03, "reference_sites_in_r²SCAN": [{"neighbours": "3 Sn at 2.06 to 2.07 Å", "Bader_charge_e": -1.29}]}], "structure_in_r²SCAN": {"shape": "One Sb lies on a 6-fold site of Sn, with 1 N at 1.96 Å and 5 O at 2.03 Å. One N lies on a 3-fold site of O, with 1 Sb at 1.96 Å, 2 Sn at 2.03 to 2.04 Å and 1 O at 2.62 Å. Those two atoms are 1.96 Å apart.", "largest_force_eV_per_Å": 0.03, "triplet_above_the_closed_shell_at_this_structure_and_k_point_eV": 2.05, "nearest_and_most_shifted_atoms": {"columns": "atom, x, y and z (Å from the defect's middle), Bader charge (e), and initial-state shift (eV; N 1s, O 1s, Sb 3d and Sn 3d) from its own site in the perfect crystal, or for one of the defect's own atoms from its reference", "rows": ["Sb1 -0.441 0.441 0.759 +2.95 -0.80", "N2 0.441 -0.441 -0.759 -1.55 +0.89", "O3 -1.413 1.413 -0.732 -1.29 +0.10", "O4 0.443 -0.441 2.360 -1.28 +0.37", "O5 -1.933 -0.934 0.824 -1.29 +0.23", "O6 0.934 1.935 0.824 -1.29 +0.23", "O7 -1.366 1.367 2.317 -1.27 +0.41", "Sn8 1.881 -1.878 -0.793 +2.52 -0.29", "Sn9 -0.440 0.441 -2.379 +2.50 -0.22", "O10 1.014 -2.875 0.828 -1.29 -0.14", "O11 2.878 -1.013 0.828 -1.29 -0.14", "O12 -1.964 -0.966 -2.417 -1.29 -0.09", "O13 0.965 1.967 -2.417 -1.29 -0.09", "O14 0.998 -2.854 -2.417 -1.29 -0.14", "O15 2.855 -0.999 -2.417 -1.29 -0.15", "Sn16 -0.470 0.473 3.996 +2.57 +0.21"]}, "references": {"N_O(-1)": "One N lies on a 3-fold site of O, with 3 Sn at 2.00 to 2.01 Å.", "Sb_Sn(+1)": "One Sb lies on a 6-fold site of Sn, with 6 O at 2.00 Å."}, "primitive_cell_Å": ["0.0000 0.0000 3.2007", "4.7596 0.0000 0.0000", "0.0000 4.7596 0.0000"], "supercell_matrix": [[-2, 2, -1], [2, -1, -2], [-2, -2, 1]], "nearest_image_Å": 12.4}, "run_times": ["r²SCAN relaxation in VASP, with core levels and a triplet's single point, 3 runs (120 atoms): 586 to 865 s each on 16 vCPUs (AMD EPYC).", "r²SCAN relaxation of the perfect cell in VASP, with core levels (120 atoms): 275 s on 16 vCPUs (AMD EPYC).", "r²SCAN single point in VASP, and its Bader charges in critic2, 4 runs (120 atoms): 168 to 284 s each on 16 vCPUs (AMD EPYC).", "r²SCAN single points without a core hole and with each, in VASP, from a semilocal warm-up, 4 runs (120 atoms): 372 to 842 s each on 16 vCPUs (AMD EPYC).", "HSE06 single point without a core hole, in VASP, from a semilocal warm-up, 4 runs (120 atoms): 693 to 1,169 s each on 16 vCPUs (AMD EPYC).", "HSE06 single point with a core hole, in VASP, from a semilocal warm-up, 6 runs (120 atoms): 815 to 1,520 s each on 16 vCPUs (AMD EPYC).", "PBEsol single points without a core hole and with each, in VASP, from a semilocal warm-up, 4 runs (120 atoms): 236 to 668 s each on 16 vCPUs (AMD EPYC, Intel Xeon).", "PBEsol single point without a core hole, in VASP, from a semilocal warm-up (120 atoms): 95 s on 16 vCPUs (Intel Xeon)."]}